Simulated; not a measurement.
{"material": "amorphous SiO₂/largely crystalline HfO₂ with an oxide layer of 50% Sm and 50% Te", "family": "dipole layers between amorphous silica and largely crystalline hafnia", "design": {"dopant": "Sm", "codopant": "Te", "share": 50}, "added_cations_1e14_per_cm2": {"Sm": 3.63, "Te": 3.63}, "method": "Learned potentials made this structure. NEP89 quenched the two films, and PET-MAD relaxed them, and then, with every mass set to 25 u, melted the middle of the stack at 5000 K, held it at 3200 K for 4.5 ps, cooled it to 1400 K in 9 ps and then to 100 K, and relaxed it. r²SCAN in our DFT code at 500 eV (PAW, Γ point, dipole correction) then relaxed it for up to 12 steps, towards 0.12 eV/Å. Atoms tagged 0 stayed where the potentials put them, and those tagged 2 moved as one body. The undoped stacks' and crystalline oxides' values were calculated beforehand in our DFT code, with the same PAW files. A threshold shift is the vacuum step of a blank, which is the same stack with a layer of HfO₂, less this stack's. The learned potential is poor for open 4f shells, so it melted Y in place of Sm, and only the DFT relaxation tells the two apart. There Sm is trivalent, with its 4f electrons held in the core, so their levels are left out of the gap.", "check_against_measurements": "This method missed its check: for six elements, differences between mean shifts were 0.32 V off, where 0.25 was allowed and predicting no change gives 0.44. That supports a large change's direction, and not its size. The other quantities are unchecked. No measured shift was compared for Sm. No measured shift was compared for Te.", "limits": "There is no silicon channel, gate metal or fixed charge, and the layer was put at the interface by hand. The potentials have no explicit long-range electrostatics. PET-MAD's energies favour large dipoles more than r²SCAN's do, so it probably exaggerates differences between layers. The slab's free faces can set its gap. The melt's height is fixed by an assumed volume for each oxide, which the added thickness mostly repeats.", "note": "This is one small glass. Its step scatters from glass to glass by 0.6 to 1.2 V, depending on the layer, so only the mean of many is a prediction. A state's shares are as our DFT code divides it among the atoms, and another division would give other shares.", "caution": "Some of these results are doubtful; see the notes after them.", "zero_of_the_shifts": "The blank only adds HfO₂ to HfO₂, which should shift nothing, yet its vacuum step lies 0.26 ± 0.05 V from that of the stack with no layer, for an unknown cause. So the zero of these shifts is unsure by about that much, and those from the blank were mostly more negative than the measured ones.", "threshold_shift_of_all_cells_V": {"mean": -0.492, "standard_error": 0.078, "cells": 128, "mean_from_the_stack_with_no_layer": -0.228}, "r2SCAN": {"vacuum_step_hafnia_less_silica_eV": -2.072, "slab_gap_eV": 3.128, "highest_filled_state_shares": {"O": 0.86, "Si": 0.01, "Hf": 0.0, "Te": 0.11, "Sm": 0.01}, "lowest_empty_state_shares": {"O": 0.43, "Si": 0.0, "Hf": 0.1, "Te": 0.47, "Sm": 0.0}, "threshold_shift_V": 0.547, "largest_force_left_eV_per_angstrom": 0.351, "dopants": {"Sm": {"effective_coordination_number": 5.06, "oxygen_bond_angstrom": 2.306, "share_of_its_oxygens_on_Si": 0.53, "share_of_its_oxygens_on_Hf": 0.47}, "Te": {"effective_coordination_number": 3.32, "oxygen_bond_angstrom": 1.925, "share_of_its_oxygens_on_Si": 0.14, "share_of_its_oxygens_on_Hf": 0.64}}, "Si_O_Si_bridges": 41, "oxygens_on_one_Si": 14, "O_O_bonds": 0}, "structure_from_the_learned_potentials": {"cell_angstrom": [10.5, 10.5, 30.0], "elements": "O Si Si O O O Si O O O O Si O Si Si O Si Si O O O Si Si O O O O O O O O O Si O O O Si Si O O O Si O O O O Si O Si O Si O O O O Si O O Si Si O O Si Si O O Si O Si O O O Hf O O Hf O O Hf O O O Hf Hf Hf O O Hf O O Hf O O Hf O O O Hf O O O O O O Hf Hf O O O O O O O O O O O Hf Hf O O O O O O Hf Hf O O Hf O O Hf Hf Hf O O O O Hf O Hf Hf Hf O O Te O Sm O Te Te O O O O O Te Sm O O Sm Sm O O O", "tags": "1101111001111010111110111011011110010100000000110000011001111100100100001221221122211221221112221111111221112112122212211121221222112222211112211111111111111111111111", "positions_angstrom": [[1.477, 2.374, 9.561], [1.905, 7.995, 9.56], [0.545, 3.571, 9.036], [0.672, 6.024, 12.366], [0.12, 4.32, 10.41], [8.814, 4.874, 12.157], [5.469, 2.423, 11.955], [4.433, 6.752, 5.449], [5.133, 9.379, 5.945], [10.187, 0.73, 10.512], [4.845, 5.505, 9.684], [7.125, 7.276, 16.418], [9.704, 8.227, 12.977], [8.955, 9.348, 7.086], [0.836, 2.022, 13.555], [5.259, 4.156, 5.505], [3.234, 8.699, 13.696], [0.585, 7.65, 12.358], [3.67, 9.614, 12.458], [5.288, 10.174, 10.571], [6.834, 6.486, 12.07], [8.358, 6.497, 8.339], [3.724, 9.834, 10.887], [4.224, 1.66, 12.679], [1.448, 1.459, 12.181], [4.256, 7.725, 7.886], [8.626, 6.454, 9.976], [8.41, 3.836, 16.688], [6.817, 6.023, 8.263], [10.252, 1.038, 14.231], [1.694, 8.213, 13.425], [0.283, 3.507, 13.09], [5.926, 0.827, 9.583], [9.848, 2.943, 8.062], [9.446, 10.3, 8.3], [3.251, 9.764, 14.953], [4.066, 5.213, 5.883], [1.251, 1.179, 10.621], [5.896, 3.523, 7.915], [5.955, 1.586, 5.99], [10.474, 4.151, 5.772], [6.244, 3.152, 6.369], [1.408, 8.662, 8.123], [2.59, 8.597, 5.882], [10.284, 9.016, 6.16], [8.441, 7.936, 7.659], [7.785, 5.562, 11.118], [0.148, 8.929, 17.027], [6.064, 0.06, 6.603], [7.864, 3.404, 6.183], [1.165, 8.214, 6.589], [2.559, 4.74, 5.435], [1.379, 4.453, 7.939], [5.337, 2.197, 10.312], [2.528, 0.245, 10.278], [1.242, 4.994, 6.387], [0.971, 6.608, 6.418], [2.355, 6.461, 9.267], [10.407, 4.644, 12.001], [8.879, 0.093, 9.776], [7.534, 1.022, 9.568], [7.068, 4.372, 10.257], [9.262, 3.897, 6.847], [3.867, 6.323, 8.676], [3.355, 8.455, 10.147], [5.434, 0.229, 8.103], [4.122, 8.143, 6.288], [0.845, 8.126, 10.795], [6.134, 4.733, 8.977], [9.126, 5.378, 7.489], [7.634, 10.082, 6.446], [3.843, 5.244, 7.482], [3.836, 2.366, 18.822], [5.577, 7.648, 22.748], [5.576, 10.371, 22.554], [3.992, 7.563, 18.28], [9.077, 7.647, 22.746], [7.329, 5.162, 24.509], [7.041, 7.863, 19.397], [6.082, 8.301, 17.185], [9.079, 10.371, 22.555], [0.326, 2.721, 24.559], [9.077, 3.869, 24.136], [9.493, 4.74, 20.515], [2.989, 4.883, 16.855], [3.826, 5.162, 24.509], [9.075, 2.397, 22.746], [4.057, 2.382, 14.498], [3.826, 7.97, 24.561], [7.326, 2.72, 24.565], [8.77, 10.251, 20.468], [0.189, 0.622, 20.766], [3.764, 6.649, 16.559], [9.078, 9.118, 24.138], [0.327, 7.97, 24.561], [0.328, 10.412, 24.512], [1.641, 8.717, 19.459], [2.178, 4.925, 20.304], [6.437, 5.885, 15.859], [5.121, 8.69, 19.698], [9.337, 8.425, 19.543], [7.895, 6.643, 17.767], [9.924, 4.91, 18.55], [0.326, 5.162, 24.509], [2.077, 3.868, 24.136], [6.799, 4.704, 17.642], [7.254, 6.373, 20.876], [3.882, 4.291, 15.089], [7.327, 10.411, 24.512], [2.511, 6.2, 18.685], [4.879, 3.884, 17.666], [9.078, 5.122, 22.552], [4.0, 3.672, 20.386], [2.078, 10.37, 22.555], [5.577, 5.122, 22.553], [5.577, 2.397, 22.749], [7.4, 1.177, 20.934], [5.577, 3.868, 24.136], [7.326, 6.533, 23.036], [3.829, 6.189, 20.937], [7.307, 9.029, 21.092], [0.357, 6.195, 20.809], [2.077, 2.396, 22.747], [2.066, 2.142, 14.615], [3.827, 2.721, 24.562], [3.826, 1.282, 23.037], [5.545, 5.07, 20.507], [7.327, 7.97, 24.563], [2.076, 5.122, 22.553], [2.077, 9.118, 24.137], [0.514, 3.629, 20.688], [3.603, 9.428, 17.544], [0.326, 6.532, 23.035], [5.578, 9.118, 24.138], [0.325, 1.282, 23.036], [2.076, 7.648, 22.745], [3.827, 10.412, 24.513], [7.994, 7.991, 15.312], [3.822, 0.864, 20.815], [1.985, 10.468, 20.348], [2.284, 0.989, 18.665], [7.326, 1.282, 23.038], [3.826, 6.533, 23.035], [5.769, 10.489, 20.402], [0.948, 4.766, 16.266], [3.815, 1.456, 16.545], [0.269, 7.733, 18.484], [8.123, 0.522, 16.042], [9.532, 9.538, 15.051], [7.228, 4.163, 19.53], [10.263, 3.636, 17.221], [2.478, 0.08, 16.575], [5.907, 1.557, 15.085], [8.343, 9.304, 10.535], [7.39, 9.986, 18.86], [5.464, 1.199, 18.76], [2.279, 3.719, 18.448], [7.691, 1.545, 14.245], [6.208, 0.098, 16.987], [6.89, 1.765, 12.395], [7.813, 10.24, 13.66], [7.654, 8.584, 12.296], [5.317, 5.69, 13.888], [5.584, 6.242, 18.815], [5.33, 3.84, 12.772], [4.269, 7.492, 13.805]]}, "structure_after_r2SCAN": {"cell_angstrom": [10.5, 10.5, 30.0], "elements": "O Si Si O O O Si O O O O Si O Si Si O Si Si O O O Si Si O O O O O O O O O Si O O O Si Si O O O Si O O O O Si O Si O Si O O O O Si O O Si Si O O Si Si O O Si O Si O O O Hf O O Hf O O Hf O O O Hf Hf Hf O O Hf O O Hf O O Hf O O O Hf O O O O O O Hf Hf O O O O O O O O O O O Hf Hf O O O O O O Hf Hf O O Hf O O Hf Hf Hf O O O O Hf O Hf Hf Hf O O Te O Sm O Te Te O O O O O Te Sm O O Sm Sm O O O", "tags": "1101111001111010111110111011011110010100000000110000011001111100100100001221221122211221221112221111111221112112122212211121221222112222211112211111111111111111111111", "positions_angstrom": [[1.516, 2.333, 9.31], [1.921, 7.98, 9.537], [0.545, 3.571, 9.036], [0.76, 6.049, 12.325], [0.205, 4.257, 10.442], [8.898, 4.895, 12.138], [5.674, 2.438, 11.85], [4.433, 6.752, 5.449], [5.133, 9.379, 5.945], [10.268, 0.727, 10.502], [4.846, 5.504, 9.689], [7.171, 7.411, 15.996], [9.701, 8.214, 12.869], [8.955, 9.348, 7.086], [1.115, 2.072, 13.288], [5.259, 4.156, 5.505], [3.242, 8.863, 13.452], [0.608, 7.67, 12.307], [3.218, 9.94, 12.266], [5.289, 10.112, 10.562], [6.851, 6.424, 11.99], [8.358, 6.497, 8.339], [3.677, 9.859, 10.742], [4.863, 1.34, 12.759], [1.754, 1.765, 11.843], [4.256, 7.725, 7.886], [8.686, 6.423, 9.952], [8.599, 4.055, 16.149], [6.817, 6.023, 8.263], [10.574, 0.984, 13.832], [1.723, 8.21, 13.42], [0.412, 3.554, 13.092], [5.959, 0.76, 9.57], [9.848, 2.943, 8.062], [9.446, 10.3, 8.3], [3.467, 9.736, 14.813], [4.066, 5.213, 5.883], [1.337, 1.183, 10.395], [5.896, 3.523, 7.915], [5.955, 1.586, 5.99], [10.474, 4.151, 5.772], [6.244, 3.152, 6.369], [1.408, 8.662, 8.123], [2.59, 8.597, 5.882], [10.284, 9.016, 6.16], [8.441, 7.936, 7.659], [7.858, 5.534, 11.08], [0.389, 9.022, 16.752], [6.064, 0.06, 6.603], [7.864, 3.404, 6.183], [1.165, 8.214, 6.589], [2.559, 4.74, 5.435], [1.379, 4.453, 7.939], [5.378, 2.138, 10.26], [2.551, 0.204, 9.943], [1.242, 4.994, 6.387], [0.971, 6.608, 6.418], [2.351, 6.444, 9.256], [10.489, 4.668, 11.999], [8.94, 0.056, 9.799], [7.561, 0.952, 9.617], [7.096, 4.355, 10.234], [9.262, 3.897, 6.847], [3.867, 6.323, 8.676], [3.382, 8.389, 10.171], [5.434, 0.229, 8.103], [4.122, 8.143, 6.288], [0.87, 8.159, 10.764], [6.134, 4.733, 8.977], [9.126, 5.378, 7.489], [7.634, 10.082, 6.446], [3.843, 5.244, 7.482], [4.057, 2.456, 18.395], [5.796, 7.715, 22.292], [5.794, 10.438, 22.099], [4.237, 7.67, 17.803], [9.295, 7.714, 22.291], [7.547, 5.228, 24.053], [7.261, 7.919, 18.995], [6.089, 8.368, 16.788], [9.298, 10.438, 22.099], [0.545, 2.788, 24.103], [9.295, 3.935, 23.68], [9.674, 4.785, 20.068], [3.041, 5.053, 16.475], [4.044, 5.229, 24.054], [9.293, 2.464, 22.291], [4.333, 2.467, 14.282], [4.044, 8.037, 24.106], [7.545, 2.787, 24.109], [8.987, 10.319, 20.022], [0.39, 0.737, 20.344], [3.907, 6.783, 16.057], [9.297, 9.184, 23.682], [0.546, 8.036, 24.105], [0.546, 10.479, 24.056], [1.67, 8.793, 19.251], [2.377, 5.006, 19.867], [6.55, 6.0, 15.445], [5.339, 8.746, 19.291], [9.477, 8.439, 19.153], [8.073, 6.844, 17.269], [10.078, 4.971, 18.104], [0.544, 5.229, 24.054], [2.296, 3.934, 23.68], [6.947, 4.788, 17.175], [7.469, 6.422, 20.439], [3.898, 4.364, 14.826], [7.545, 10.477, 24.056], [2.716, 6.332, 18.27], [5.08, 3.962, 17.281], [9.297, 5.188, 22.096], [4.2, 3.742, 19.968], [2.296, 10.437, 22.099], [5.796, 5.189, 22.098], [5.796, 2.464, 22.293], [7.625, 1.242, 20.482], [5.796, 3.935, 23.68], [7.545, 6.6, 22.58], [4.056, 6.257, 20.49], [7.523, 9.112, 20.677], [0.554, 6.253, 20.342], [2.296, 2.463, 22.291], [2.339, 2.127, 14.35], [4.045, 2.788, 24.106], [4.045, 1.348, 22.582], [5.744, 5.121, 20.051], [7.546, 8.036, 24.108], [2.294, 5.188, 22.097], [2.296, 9.184, 23.681], [0.709, 3.701, 20.244], [3.522, 9.494, 17.377], [0.544, 6.599, 22.579], [5.796, 9.185, 23.682], [0.544, 1.348, 22.581], [2.295, 7.715, 22.289], [4.045, 10.478, 24.057], [7.831, 8.328, 14.881], [4.037, 0.936, 20.378], [2.178, 10.568, 19.916], [2.42, 1.158, 18.262], [7.544, 1.349, 22.582], [4.045, 6.6, 22.58], [5.975, 10.547, 19.961], [1.054, 4.988, 15.844], [4.075, 1.441, 16.224], [0.464, 7.785, 18.165], [8.493, 0.766, 15.793], [9.783, 9.63, 14.766], [7.449, 4.242, 19.05], [10.39, 3.783, 16.708], [2.597, 0.197, 16.264], [6.333, 2.134, 14.974], [8.422, 9.278, 10.579], [7.594, 10.026, 18.426], [5.69, 1.302, 18.366], [2.463, 3.828, 18.034], [8.049, 1.874, 14.022], [6.478, 0.235, 16.517], [7.253, 2.36, 12.237], [7.855, 10.589, 13.436], [7.455, 8.655, 12.341], [5.176, 5.826, 13.584], [5.806, 6.294, 18.368], [5.034, 3.771, 12.575], [4.477, 7.867, 13.237]]}, "notes_on_the_results": {"known_limit": "Where our DFT code holds a lanthanide's 4f shell in the core, it uses pslibrary's PAW files with an added f projector. That projector was set by agreement with VASP, so a repeat in VASP isn't wholly independent. "}, "run_times": ["melt and quench of 2 cells with the learned potential PET-MAD, 64 runs (166 atoms): 2,149 to 7,914 s each on 4 vCPUs (AMD EPYC, Intel Xeon).", "r²SCAN relaxation in our DFT code, 128 runs (166 atoms): 129 to 959 s each on 16 vCPUs (AMD EPYC, Intel Xeon).", "HSE06 single point in our DFT code, 4 runs (166 atoms): 522 to 1,186 s each on 16 vCPUs (AMD EPYC, Intel Xeon)."]}